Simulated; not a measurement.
{"formula": "CuScTeO6", "space_group": "P4_2nm", "property": "magnetic ordering temperature, exchange couplings and magnons", "method": {"name": "r²SCAN linear response, with a classical Monte Carlo", "program": "The DFT code and UppASD 6.0.2", "known_error": "On insulators it came within a fifth of the measured ordering temperature for 10 of 16 in our first test, but within a quarter for only 3 of 11 in a second, where it gave 0.5 to 5 times the measured one."}, "notes": ["These values belong to the calculated collinear order, which may well not be the real one, and another order would have others.", "The spins are turned slightly, with all the electrons free to relax, and the energy is mapped on E = −Σ J e·e over pairs of unit vectors, so a positive J favours parallel spins.", "The response is on a k-mesh of 64 points, with 372 empty bands and a smearing of 0.05 eV.", "The model leaves out anisotropy, which can hold a collinear order against a small gain.", "The Curie–Weiss temperature is much rougher than an ordering temperature, and can have the wrong sign where couplings compete.", "A coupling's neighbours are the number of such pairs that an atom of its first site has, on average.", "With the same couplings, quantum spins S would have mean-field and Curie–Weiss temperatures (S + 1)/S times as large as these classical ones.", "On Cu, r²SCAN's magnons are probably too high, as Sr₂CuO₂Cl₂'s are by over half.", "An element's sites are numbered as they come in the structure.", "The values leave out spin–orbit coupling.", "The remaining notes are on the crystal's structure and ground state.", "r²SCAN can choose the wrong magnetic order, or give one to a crystal that really has none."], "caution": "Some of these results are doubtful; see the notes after them.", "structure": {"cell": {"a": 4.656, "c": 9.206}, "sites": [["Cu", "2a", 0, 0, 0], ["Sc", "2a", 0, 0, 0.3285], ["Te", "2a", 0, 0, 0.665], ["O", "4c", 0.1846, 0.1846, 0.8277], ["O", "4c", 0.196, 0.196, 0.5097], ["O", "4c", 0.2061, 0.2061, 0.1616]], "relaxed_in": "r²SCAN", "starting_structure": "a calculated one from the Alexandria database"}, "values": {"neel_temperature_K": null, "mean_field_temperature_K": null, "curie_weiss_temperature_K": -80, "model_keeps_the_order": false, "magnon_bandwidth_meV": null, "mean_spins_with_what_they_induce_μB": {"Cu": 1.91}, "chief_couplings": [{"pair": "Cu–Cu", "distance_Å": 4.66, "neighbours": 2, "spins": "opposed", "J_meV": -0.03}, {"pair": "Cu–Cu", "distance_Å": 4.66, "neighbours": 2, "spins": "parallel", "J_meV": 0.02}, {"pair": "Cu–Cu", "distance_Å": 5.66, "neighbours": 8, "spins": "half opposed", "J_meV": {"from": 1.1, "to": 1.9}}, {"pair": "Cu–Cu", "distance_Å": 6.58, "neighbours": 2, "spins": "opposed", "J_meV": -15.4}, {"pair": "Cu–Cu", "distance_Å": 6.58, "neighbours": 2, "spins": "opposed", "J_meV": -1.1}, {"pair": "Cu–Cu", "distance_Å": 8.68, "neighbours": 16, "spins": "half opposed", "J_meV": {"from": 0.01, "to": 0.04}}]}, "ground_state": {"method": "r²SCAN", "program": "dft", "energy_above_hull_meV_per_atom": 54, "magnetic_order": "antiferromagnetic"}, "notes_on_the_results": {"notes": ["In this calculation it is an insulator. The moments on O1 (0.14 μB), O2 (0.10 μB) and O3 (0.12 μB) count as induced, and not as spins.", "All of one atom's couplings add up to: Cu +33.8 meV. In such a sum each counts as positive where it favours this order. The model fades them out between 7 and 14 Å, and each sum is of the faded ones, though the chief couplings are given whole. Pairs that the crystal's symmetry relates have different couplings in this order, which no Heisenberg model on a rigid lattice would give. The couplings are therefore averaged for all but the magnons, and then add up to: Cu +33.1 meV. In the model, parallel spins lie 27 meV per spin above this order, with the structure held.", "Cooled in UppASD, the model ends in a spiral or canted state, 0.24 meV per spin below this order. That gain is 1.4% of the cooled state's energy. In that state the Cu–Cu pairs at 5.66 Å that are opposed in this order have a mean cosine of +0.09, and the Cu–Cu pairs at 5.66 Å that are parallel in this order have a mean cosine of +0.09.", "In a classical Monte Carlo (UppASD) the cooled state orders at 40 K, against 128 K in mean field. Since that state isn't the collinear order that was calculated, neither of its temperatures is given as a value. Couplings from small turns may not hold so far from the calculated order, so they suggest only that turning some spins would lower it. In one direction its order has next to no stiffness, since its layers or chains are hardly coupled or since couplings cancel, and a lone layer or chain of such spins never quite orders. So the Monte Carlo's figure is only an estimate: the temperature at which the order spreads across the finite sample that was simulated, or across one of its layers. Whether and where the real crystal orders would depend on its anisotropy and on quantum fluctuations, which are left out.", "The remaining notes are on the crystal's structure and ground state.", "Without a U, the gap in r²SCAN of a compound with moments on an open d shell can be several times too narrow."]}, "run_times": {"this_property": ["r²SCAN single point (36 atoms, 32 k-points, spin-polarised, light settings): 18 s on 16 vCPUs (AMD EPYC).", "r²SCAN single point with exchange couplings (36 atoms, 64 k-points, spin-polarised): 19 min on 16 vCPUs (AMD EPYC).", "UppASD, classical Heisenberg Monte Carlo temperature scan with the model's ground state and spin waves (4 spins and 236 couplings per cell, supercells of some thousands of spins): 74 s on 16 vCPUs (AMD EPYC).", "Together these used 5.4 vCPU-hours."]}}